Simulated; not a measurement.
{"formula": "Ti6Co2N", "space_group": "P2_1/c", "property": "plasma frequency and Fermi velocity", "method": {"name": "r²SCAN", "program": "The DFT code and BoltzTraP2 26.3.1", "known_error": "In our tests on 28 metals, its plasma frequencies missed the measured ones by 13% in the median and were mostly too high, most of all in the magnets Fe and FeSn, at 1.7 and 2.6 times the measured."}, "notes": ["BoltzTraP2 interpolated the bands from 1650 irreducible k-points. The sums over the Fermi surface are at 300 K, without spin–orbit coupling. The plasma frequency is Drude's, unscreened. All electrons are taken to have one mean free path λ, which isn't calculated. Correlations that make electrons heavier are left out."], "values": {"plasma_frequency_eV": 1.51, "rms_fermi_velocity_1e5_m_per_s": 1.25, "resistivity_times_mean_free_path_1e-16_ohm_m2": 28.9, "lowest_plasma_frequency_eV": 1.35, "highest_plasma_frequency_eV": 1.61, "resistivity_times_mean_free_path_along_best_axis_1e-16_ohm_m2": 24.8, "resistivity_times_mean_free_path_along_worst_axis_1e-16_ohm_m2": 35.0}, "structure": {"cell": {"a": 5.452, "b": 5.729, "c": 9.719, "beta": 123.09}, "sites": [["Ti", "4e", 0.1256, 0.0271, 0.2436], ["Ti", "4e", 0.2526, 0.6978, 0.0574], ["Ti", "4e", 0.3602, 0.1948, 0.0582], ["Co", "4e", 0.2937, 0.069, 0.7558], ["N", "2a", 0, 0, 0]], "relaxed_in": "r²SCAN", "starting_structure": "a calculated one from the Alexandria database"}, "ground_state": {"method": "r²SCAN", "program": "dft", "energy_above_hull_meV_per_atom": 99, "magnetic_order": "none"}, "notes_on_the_results": {"notes": ["The plasma frequency is 1.61 eV along b, 1.54 at 20° from [101] and 1.35 at 16° from [10−1], with a root mean square of 1.51. On their own k-mesh, these sums have 0.78 states per eV and atom at the Fermi level.", "The resistivity times λ is 24.8 × 10⁻¹⁶ Ω m² along b, 28.8 at 22° from [101] and 35.0 at 14° from [10−1], with a harmonic mean of 28.9."]}, "run_times": {"this_property": ["r²SCAN single point with band energies, 8 runs (18 atoms, 200 k-points): from 23 s (bands at 90 k-points) to 87 s (bands at 825 k-points) on 16 vCPUs (Intel Xeon), summing to 7.5 min.", "BoltzTraP2, band interpolation and Boltzmann transport, 4 runs (18 atoms, 10 bands): from 4 s (90 irreducible k-points) to 12 s (1,650 irreducible k-points) on 4 vCPUs (AMD EPYC), summing to 27 s.", "Together these used 2.0 vCPU-hours."]}}